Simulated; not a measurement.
{"formula": "Y4Mg", "space_group": "R-3m", "property": "Bader charges", "method": {"name": "r²SCAN, with Bader's analysis of an all-electron density by linearised augmented plane waves (LAPW), on the structure that was relaxed by PAW", "program": "The DFT code, after a first analysis in the DFT code", "known_error": "LAPW is used since a first analysis by PAW showed a very flat density between the atoms. There a small change of the density can create, remove or multiply the electrons outside the atoms, and the DFT code warns that even a small error or strain can change an atom's charge by over 1 e. We give no figure for LAPW's own error, and these values are for one functional, one volume and one k-mesh, and for its default basis. A larger basis can still change or remove a faint maximum."}, "notes": ["Sites are numbered by element in the order of the structure's list, and are given only where an element's atoms differ by 0.05 e or more.", "A Bader charge is not an oxidation state: in a salt it's usually smaller, and in an alloy it also counts how the atoms share the space.", "Our own script averages the atoms' charges, and gives any maximum of the density on a bond between two like atoms of a non-metal or metalloid to those atoms.", "Electrons between the atoms, as in an electride, count as an atom's unless the density has a maximum there.", "The remaining notes are on the crystal's structure and ground state.", "r²SCAN can give a metal moments that are too large, or that the real one lacks, and can choose the wrong order."], "caution": "The crystal's structure or ground state is in some doubt; see the notes after the results.", "values": {"mean_charges_e": {"Y": 0.26, "Mg": -0.73}, "charges_of_unlike_sites_e": {"Y1": 0.21, "Y2": 0.31}, "mean_basin_volumes_Å3": {"Y": 30.6, "Mg": 33.1}, "electrons_outside_the_atoms_per_formula_unit": 0.32}, "structure": {"cell": {"a": 3.599, "c": 42.424}, "sites": [["Y", "6c", 0, 0, 0.132], ["Y", "6c", 0, 0, 0.3964], ["Mg", "3a", 0, 0, 0]], "relaxed_in": "r²SCAN", "starting_structure": "a calculated one from the Alexandria database"}, "ground_state": {"method": "r²SCAN", "program": "dft", "energy_above_hull_meV_per_atom": 74, "magnetic_order": "ferromagnetic", "kind_of_order_is_decided_in_this_method": false}, "notes_on_the_results": {"notes": ["The density has maxima away from the nuclei, whose 0.32 electrons per formula unit belong to no atom.", "Those maxima are faint: on the way to a nearby nucleus the density falls by at most 0.55%. The charges of a formula unit's atoms add up to the electrons outside the atoms, and so depend on them too.", "Without the faint maxima, the charge of one of Y's sites would be about 0.14 e lower, by a rough estimate that shares each maximum equally among its nearest atoms.", "No other run in this record confirms LAPW's figures.", "The LAPW run was spin-polarised, and its cell of 5 atoms ended with an absolute magnetisation of 2.64 μB, for the first analysis's 2.64.", "The remaining notes are on the crystal's structure and ground state.", "Another structure of this formula, one built by analogy with a form of La₄Mg, in space group I4/mmm, lies 47 meV per atom below the crystal.", "The magnetic order is undecided, since the lowest states are too close to rank with confidence."]}, "run_times": {"this_property": ["r²SCAN single point with Bader charges, 2 runs (5 atoms, 722 k-points, spin-polarised): 76 s to 3.0 min each on 4 vCPUs (Intel Xeon).", "r²SCAN all-electron LAPW single point with Bader charges (5 atoms, 722 k-points, spin-polarised): 1.9 min on 4 vCPUs (Intel Xeon).", "Together these used 25 vCPU-minutes."]}}